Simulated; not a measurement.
{"formula": "SrBi2Ta2O9", "space_group": "Cmc2_1", "property": "a dopant's or impurity's charge states, levels and formation energy", "of": {"defect": "Er on Sr's site"}, "series": ["Guests on Sr's site in SrBi2Ta2O9 (Cmc2_1)", "Er on Sr's site in different crystals"], "results": {"r²SCAN": {"method": {"name": "r²SCAN supercell at one k-point, searched from several starting structures in PBEsol, corrected for its size, and set against HSE06's band edges, with the energies of the states that are stable or nearly so from a larger supercell of 252 atoms, with the 4f electrons of Er held in the core, as many as Er³⁺ has", "program": "VASP 6.6.1 for the supercells and the alignment of the band edges, and our DFT code for the host's permittivities, gap in HSE06 and competing phases, with our own scripts for the search, the relaxations and the size correction", "known_error": "As it's run here, 16 levels of single donors were 0.12 eV from measured ones on average, or 39% of their mean depth. It gave no value for 4 more, which may be the harder ones. The tests of the method as it's run here weren't blind: the calculation, and our rules for which values count, were refined after results on those cases had been seen, though nothing was fitted to them. With earlier builds and no larger supercell, a blind test missed our pass mark on 20 donors, whose depths were 0.15 eV from measured ones on average (75% of the mean depth). Any level at which the 4f shell of Er gains or loses an electron is missing, and so is any charge that needs one. Formation energies were checked only for 8 interstitial 3d metals in Si, and were 0.43 eV (16%) from measured ones on average, and mostly too low.", "formation_energies": "They are VASP's, all raised by 0.23 eV, which is our DFT code's difference from it on single points at a charge of +1, each with its own elements. That is because VASP's PAW files here are lighter."}, "values": {"host_band_gap_in_HSE06_eV": 3.77, "stable_charges": [1, 0], "further_charges_may_be_stable": true, "transition_levels": [{"charges": "+1/0", "rests_on": "a hydrogen-like model with r²SCAN's band mass", "above_valence_band_eV": 3.77, "below_conduction_band_eV": 0.0, "kind": "shallow donor"}], "formation_energy_with_fermi_level_at_valence_band_top_eV": {"+1": -2.24, "0": 1.53}, "formation_energy_with_fermi_level_in_mid_gap_eV": -0.35, "growth_for_these_energies": {"favours_the_defect": "most", "chemical_potentials_from_elements_at_0_K_eV": {"Er": -6.69, "Sr": -5.08}, "in_equilibrium_with": ["elemental Bi", "solid Bi₄Ta₂O₁₁ from the Materials Project", "solid BiTaO₄ from the Materials Project", "solid ErTaO₄ from the Materials Project"]}}, "bader_charges": {"method": "Bader's partition of r²SCAN's density in our DFT code, on VASP's structures and spins, in units of e. They are usually much smaller than formal charges.", "by_the_cell's_charge": {"+1": {"guest": 2.24, "atom_that_it_replaces": 1.63, "nearest_neighbours": [{"element": "O", "count": 8, "mean_charge": -1.35, "in_the_perfect_crystal": -1.34}]}}}, "second_code": {"method": "Our DFT code repeated the stable states in r²SCAN as single points on VASP's structures and spins, with its own PAW files and its own energies of the elements. It then searched each for a lower electronic state, with the spin free and the atoms held. The structures, the band edges, any change in a larger supercell and any hydrogen-like estimate are taken from the first calculation, so those aren't checked.", "formation_energy_from_the_elements_in_mid_gap": {"VASP_eV": -2.19, "dft_eV": -1.96, "difference_as_percent": 10.5}, "search_by_charge": {"+1": "It found no state more than 0.05 eV lower."}}}, "HSE06": {"method": {"name": "HSE06 supercell at one k-point, with the atoms relaxed from where r²SCAN left them after a search in PBEsol, and corrected for its size, with r²SCAN's changes of energy in a larger supercell of 252 atoms, with the 4f electrons of Er held in the core, as many as Er³⁺ has", "program": "Our DFT code, after the semilocal runs in VASP 6.6.1, with our own scripts for the search, the relaxations and the size correction", "known_error": "As it's run here, 19 levels of single donors were 0.10 eV from measured ones on average, or 32% of their mean depth. It gave no value for 1 more, which may be the harder ones. The tests of the method as it's run here weren't blind: the calculation, and our rules for which values count, were refined after results on those cases had been seen, though nothing was fitted to them. With an earlier build of VASP, no larger supercell and the atoms held, a blind test missed our pass mark on 20 donors, whose depths were 0.13 eV from measured ones on average (59% of the mean depth). Any level at which the 4f shell of Er gains or loses an electron is missing, and so is any charge that needs one."}, "values": {"host_band_gap_eV": 3.76, "stable_charges": [1, 0], "further_charges_may_be_stable": true, "transition_levels": [{"charges": "+1/0", "rests_on": "a hydrogen-like model with r²SCAN's band mass", "above_valence_band_eV": 3.76, "below_conduction_band_eV": 0.0, "kind": "shallow donor"}]}}, "DD-RSH-CAM": {"method": {"name": "DD-RSH-CAM supercell at one k-point, with the atoms relaxed from where r²SCAN left them after a search in PBEsol, and corrected for its size, with r²SCAN's changes of energy in a larger supercell of 252 atoms, with the 4f electrons of Er held in the core, as many as Er³⁺ has", "program": "Our DFT code, after the semilocal runs in VASP 6.6.1, with our own scripts for the search, the relaxations and the size correction", "known_error": "As it's run here, 20 levels of single donors were 0.15 eV from measured ones on average, or 50% of their mean depth, and mostly too deep. The tests of the method as it's run here weren't blind: the calculation, and our rules for which values count, were refined after results on those cases had been seen, though nothing was fitted to them. With an earlier build of VASP, no larger supercell and the atoms held, a blind test missed our pass mark on 17 donors, whose depths were 0.19 eV from measured ones on average (79% of the mean depth). Any level at which the 4f shell of Er gains or loses an electron is missing, and so is any charge that needs one."}, "values": {"host_band_gap_eV": 4.43, "stable_charges": [1, 0], "further_charges_may_be_stable": true, "transition_levels": [{"charges": "+1/0", "rests_on": "a hydrogen-like model with r²SCAN's band mass", "above_valence_band_eV": 4.43, "below_conduction_band_eV": 0.0, "kind": "shallow donor"}]}}}, "agreement": "The functionals r²SCAN, HSE06 and DD-RSH-CAM agree that this defect can turn positive (a donor level), and that it is stable at a charge of +1 and 0. A level counts here however deep it is, and needn't dope the crystal. Further charges may be stable in each. The one level that can be compared is (+1/0): r²SCAN, HSE06 and DD-RSH-CAM make it shallow by the same hydrogen-like model, and differ by under 1% of the gap. These results aren't independent: the hybrids start from r²SCAN's structures and spins, or from each other's, and try no other charge, and r²SCAN takes HSE06's band edges.", "formation_energy_from_the_elements_in_mid_gap": {"about": "The guest comes from its element at 0 K, and any atom that it replaces returns to its own, so no compound limits their chemical potentials. The Fermi level is in the middle of HSE06's gap, and each method has its own lowest charge there. The elements have r²SCAN's structures and magnetic orders in each method, but for weak moments and moves worth under 0.05 eV, and any change that r²SCAN found in a larger supercell is added in each. Unless it's noted otherwise, the r²SCAN and rev-vdW-DF2 values are VASP's, shifted by our DFT code's difference from it on single points in r²SCAN. The HSE06 value comes from the same code and supercells as its levels, with no dispersion forces. The rev-vdW-DF2 value comes from single points in VASP on r²SCAN's structures and spins, at each charge within 0.5 eV of the lowest in r²SCAN. HSE06's and rev-vdW-DF2's formation energies haven't been checked against measurements. The shift of VASP's values is 0.23 eV upwards. The 4f electrons of Er are held in the core, in the metal too, which may move all these values alike by some tenths of an eV.", "r²SCAN": {"program": "VASP, shifted towards our DFT code", "charge": 1, "energy_eV": -1.96}, "HSE06": {"program": "our DFT code", "charge": 1, "energy_eV": -2.05, "by_charge_with_fermi_level_at_valence_band_top_eV": {"+1": -3.93}}, "rev-vdW-DF2": {"program": "VASP, shifted towards our DFT code", "charge": 1, "energy_eV": -1.78}, "agreement": {"on_the_sign": "they agree", "spread_eV": 0.27, "spread_as_percent_of_the_mean_size": 14}}, "explaining_quantities": {"about": "These are for the first supercell, and the charges that came out stable, except those whose energy is only an estimate. Each functional relaxes from the last one's structure, and stops once it's predicted to gain under 8 meV more (16 in r²SCAN, after its first step), so distances may be a few hundredths of an Å off its own minimum, or still the last one's. One k-point can split bonds that should be equal, by as much as 6% for a soft centre in a narrow gap, and so a splitting of that size doesn't show a real distortion. A guest's move off its site may be false too. Orbitals are Kohn–Sham ones at the supercell's one k-point, which misses the band edges, and count from that functional's own valence-band top with no correction for the cell's charge, so they aren't transition levels. The nearest atoms needn't all be bonded.", "host_band_edges_on_r²SCAN's_structure_with_the_mean_potentials_aligned": {"r²SCAN": {"valence_band_top_eV": 0.0, "conduction_band_bottom_eV": 2.92}, "HSE06": {"valence_band_top_eV": -0.57, "conduction_band_bottom_eV": 3.2}}, "host_static_permittivity_in_r²SCAN_principal_values": [65.8, 75.7, 85.4], "r²SCAN": {"moments_and_shares": "within VASP's atomic spheres", "nearest_atoms_of_the_replaced_atom_Å": {"O": [2.52, 2.58, 2.58, 2.61, 2.61, 2.7, 2.78, 2.78, 2.88, 3.0, 3.0, 3.03]}, "by_charge": {"+1": {"no_atom_moved_in_this_functional": true, "nearest_atoms_Å": {"O": [2.33, 2.33, 2.37, 2.37, 2.42, 2.43, 2.63, 2.63, 3.03, 3.15], "Ta": [3.3, 3.3]}, "guest_off_its_site_Å": 0.22, "largest_move_of_a_host_atom_Å": 0.27, "the_cell's_moment_μB": 0, "highest_filled_orbital": {"eV": -0.04, "percent_on_the_guest": 0}, "lowest_empty_orbital": {"eV": 3.29, "percent_on_the_guest": 0}}}}, "HSE06": {"moments_and_shares": "Hirshfeld's and Voronoi's, in our DFT code", "nearest_atoms_of_the_replaced_atom_Å": {"O": [2.52, 2.58, 2.58, 2.59, 2.6, 2.69, 2.78, 2.78, 2.88, 2.96, 2.96, 3.04]}, "by_charge": {"+1": {"nearest_atoms_Å": {"O": [2.34, 2.36, 2.37, 2.37, 2.44, 2.44, 2.63, 2.63, 3.05, 3.14, 3.26, 3.26]}, "guest_off_its_site_Å": 0.21, "largest_move_of_a_host_atom_Å": 0.25, "the_cell's_moment_μB": 0, "highest_filled_orbital": {"eV": -0.01, "percent_on_the_guest": 0}, "lowest_empty_orbital": {"eV": 4.18, "percent_on_the_guest": 0}}}}, "DD-RSH-CAM": {"moments_and_shares": "Hirshfeld's and Voronoi's, in our DFT code", "nearest_atoms_of_the_replaced_atom_Å": {"O": [2.53, 2.58, 2.58, 2.59, 2.59, 2.7, 2.78, 2.78, 2.88, 2.91, 2.91, 3.03]}, "by_charge": {"+1": {"nearest_atoms_Å": {"O": [2.36, 2.37, 2.37, 2.38, 2.46, 2.46, 2.63, 2.64, 3.04, 3.12, 3.17, 3.17]}, "guest_off_its_site_Å": 0.2, "largest_move_of_a_host_atom_Å": 0.23, "the_cell's_moment_μB": 0, "highest_filled_orbital": {"eV": -0.02, "percent_on_the_guest": 0}, "lowest_empty_orbital": {"eV": 4.84, "percent_on_the_guest": 0}}}}}, "structure": {"host": {"relaxed_in": "r²SCAN", "relaxed_by": "our DFT code", "cell": {"a": 25.143, "b": 5.553, "c": 5.558}, "sites": [["Sr", "4a", 0, 0.2478, 0], ["Bi", "8b", 0.1999, 0.2819, 0.0875], ["Ta", "8b", 0.0833, 0.2521, 0.4973], ["O", "4a", 0, 0.2068, 0.4833], ["O", "8b", 0.0675, 0.4914, 0.7453], ["O", "8b", 0.0836, 0.0127, 0.2263], ["O", "8b", 0.1567, 0.317, 0.4776], ["O", "8b", 0.2503, 0.0204, 0.2961]], "starting_structure": "a measured one from the Crystallography Open Database"}, "defect_in_r²SCAN": {"supercell_vectors_Å": [[0.0, 0.0, -11.117], [0.0, 11.105, -5.558], [12.571, -2.776, 0.0]], "the_16_nearest_atoms_from_the_guest_by_charge_Å": {"+1": [["O", 0.0, -2.31, -0.33], ["O", 0.0, -0.36, 2.31], ["O", 1.57, 1.37, 1.13], ["O", -1.57, 1.37, 1.13], ["O", 1.56, 1.11, -1.49], ["O", -1.55, 1.11, -1.49], ["O", 2.12, -1.25, 0.92], ["O", -2.13, -1.25, 0.92], ["O", 0.0, 3.01, -0.35], ["O", 0.0, -0.35, -3.13], ["Ta", 2.11, -0.03, 2.54], ["Ta", -2.11, -0.04, 2.54], ["O", -2.2, -1.63, -1.86], ["O", 2.2, -1.63, -1.86], ["Ta", -2.08, 2.73, -0.24], ["Ta", 2.08, 2.73, -0.24]]}}}, "notes": {"on all the methods": ["Charges from +1 to −1 were calculated, in a supercell of 112 atoms whose images lie 11.1 Å apart. There, at one mean-value k-point, away from Γ, VASP relaxed 23 defect structures with PBEsol, and then, with r²SCAN, the best at each charge that the defect held. A relaxation stops, often at its first step in the second functional, once it is predicted to gain under 4 meV more in the first or 8 meV in the second (16 after its first step), and that gain is counted. One that runs out of steps may have up to 50 meV left. The size correction (after Kumagai and Oba) uses a static permittivity of 66 to 85 by axis. Of the structures in PBEsol, 4 began from random distortions, at a charge of +1. Where PBEsol left other forms near the best there, the lowest few were relaxed in r²SCAN too. That stage found no clearly lower state that is counted.", "The 4f electrons of Er are held in the core, so any band edge, level or trapping that they would bring is left out. At a charge of −1 the extra electrons spread widely from each of the search's usual starting structures that settled in PBEsol, whose conduction band lies too low. So four distorted starting structures were relaxed again at a k-point where that band lies 0.65 eV higher. None gave a settled structure with those electrons localised in the gap. A DX centre isn't ruled out.", "Only the nearest neighbours are listed, so longer bonds may be left out.", "Every value leaves out spin–orbit coupling, which in r²SCAN narrows the host's gap by 0.02 eV (1%).", "The host was relaxed with its symmetry kept. On a coarser k-mesh that both codes took, VASP's gap with the supercell's PAW files differs from our DFT code's in HSE06 by −0.061 eV (−1.6%), and in DD-RSH-CAM by −0.062 eV (−1.4%). The conduction-band bottom is set by our DFT code's gap, so depths below it from VASP's cells would change by as much against VASP's own.", "DD-RSH-CAM's share of exact exchange comes from the electronic permittivity in r²SCAN, and wasn't made self-consistent. Fitted to the screening in the random-phase approximation on r²SCAN's bands, its inverse range is 1.40 Å⁻¹.", "The search can still miss a lower structure. In 91 settled defects of a random sample, twelve further random starting structures at each charge that they held lowered the least energy at some Fermi level by over 0.1 eV in 11, in r²SCAN's first supercell. The median of those falls was 0.4 eV (17% of the gap), and the largest 1.9 eV. Counting unstable charges too, 27 of 424 states fell by over 0.1 eV. This record's values include no such further random structures.", "To scale any error here, 0.1 eV is 2.7% of this crystal's gap in HSE06. The tests and other runs of ours that the methods' notes cite mostly used earlier builds of the programs."], "on r²SCAN": ["Aligned by the mean electrostatic potential, HSE06's valence-band top lies 0.57 eV below r²SCAN's, and its conduction-band bottom 0.28 eV above r²SCAN's, whose gap is 2.92 eV with the supercell's settings. Unless it is said below, a deep level stays put while those edges move, so its depth changes by that edge's shift.", "With r²SCAN, VASP also relaxed the states that are stable or nearly so in a larger supercell, of 252 atoms whose images lie 15.1 Å apart, and corrected them likewise. That changed their energies by −0.02 eV at +1. The results include those changes, while the structures are the first cell's. Any other charge takes the change of the nearest one that was repeated. Counting from the valence-band top, the first cell alone gave (+1/0) shallow, under 0.01 eV from the conduction-band bottom by a hydrogen-like model.", "The level (+1/0) is shallow: no deeper state of its electron was found by a search that began in PBEsol, and a hydrogen-like model with a calculated band mass of 0.54 free-electron masses binds it by under 0.01 eV.", "At a charge of +1, it has 9 O at 2.33 to 3.03 Å, where Sr had 12 O at 2.53 to 3.03 Å (of which 3 O are now 3.15 to 3.31 Å away).", "O₂ is taken as no richer than at 1000 K and 1 bar, and all else is at 0 K. With the Fermi level less than 2.24 eV above the valence-band top its energy is below zero, so it would form until it had pushed the Fermi level back.", "In such a compound of Bi and Ta, HSE06's gap may be too wide as well as too narrow, and the levels' depths err with it. The edges' error also passes into the formation energies of charged states, and of those with a shallow or localised carrier.", "The chemical potentials rest on energies at 0 K in r²SCAN, by our DFT code, of the elements, the host and any competing phases, each relaxed within its symmetry and searched for lower magnetic states in small cells. Those phases were picked from lists of known and predicted crystals by earlier calculations and learned potentials' estimates, so one may have been missed. Unmeasured cells that seem to be only the host with a little of the guest weren't counted.", "In our DFT code's runs too the 4f electrons of Er were held in the core, which can put a potential that is counted from the metal some tenths of an eV off."], "on HSE06": ["Our DFT code then relaxed the perfect cell and two of the defect's structures in HSE06, on the same lattice. The perfect cell's atoms moved by up to 0.07 Å, which gained 0.29 eV, and the defect's structures were given the same moves beforehand. The valence-band top and the gap of 3.76 eV are HSE06's by our DFT code for the crystal's own cell, whose atoms were relaxed likewise, but on a k-mesh and with its symmetry kept. That narrowed the gap by 0.01 eV.", "At each structure's end our DFT code searched for a lower electronic state, with the net spin free. The atoms were held in that search, so it can miss a state that is lower only once they have moved. For the states that count it found none more than 0.03 eV lower.", "With r²SCAN, VASP also relaxed the states that are stable or nearly so in a larger supercell, of 252 atoms whose images lie 15.1 Å apart, and corrected them likewise. That changed their energies by −0.02 eV at +1. HSE06 wasn't run in that cell, and its energies at those charges are given the same changes. Any other charge takes the change of the nearest one that was repeated.", "As the Fermi level rises through the gap, the defect's charge goes from +1 to 0. (+1/0) is shallow: no deeper state of its electron was found, and a hydrogen-like model with a calculated band mass of 0.54 free-electron masses binds it by under 0.01 eV. No negative state was found to be stable in the gap.", "Counting from the valence-band top, the study from r²SCAN's energies, in HSE06's gap of 3.77 eV on r²SCAN's structure, has (+1/0) shallow, under 0.01 eV from the conduction-band bottom by a hydrogen-like model.", "At a charge of +1, it has 9 O at 2.34 to 3.05 Å, where Sr had 12 O at 2.52 to 3.04 Å (of which 3 O are now 3.14 to 3.26 Å away).", "In HSE06 some of the charge is in a band at a charge of 0, so that state is left out.", "The defect's own relaxation in HSE06 gained 0.02 eV at +1.", "These further numbers aren't settled. A state at a charge of 0 isn't counted, since some of the charge is in a band. If it is counted, then by HSE06's own states, at +1 and 0, (+1/0) lies 0.24 eV inside the conduction band. The energy of so spread an electron depends on the cell. At its one k-point, the perfect crystal's lowest empty level lies 0.36 eV above the conduction-band bottom, and the electron gains up to 0.08 eV by exchange with itself.", "A shallow level's depth isn't the hybrid's own, since the model takes the mass and permittivity that the study in r²SCAN used. In such a compound of Bi and Ta, HSE06's gap may be too wide as well as too narrow, and the levels' depths err with it."], "on DD-RSH-CAM": ["Our DFT code then relaxed the perfect cell and two of the defect's structures in DD-RSH-CAM, on the same lattice. The perfect cell's atoms moved by up to 0.13 Å, which gained 1.06 eV, and the defect's structures were given the same moves beforehand. The valence-band top and the gap of 4.43 eV are DD-RSH-CAM's by our DFT code for the crystal's own cell, whose atoms were relaxed likewise, but on a k-mesh and with its symmetry kept. That narrowed the gap by 0.03 eV. DD-RSH-CAM's share of exact exchange falls from 100% at short range to 19% at long range, which is the inverse of the crystal's electronic permittivity, and is half way between at 0.3 Å. Where a band edge is made of d levels whose shell isn't full, DD-RSH-CAM's gap can be far too wide: by 1 to 3 eV in the monoxides from MnO to NiO (Liu et al., 2020, J. Phys.: Condens. Matter 32, 015502). In our tests it is 0.7 eV too wide in TiO₂, whose shell is empty, and in LiCoO₂, whose cobalt has no moment, it is 6.5 eV where HSE06 gives 4.2.", "At each structure's end our DFT code searched for a lower electronic state, with the net spin free. The atoms were held in that search, so it can miss a state that is lower only once they have moved. For the states that count it found none more than 0.03 eV lower.", "With r²SCAN, VASP also relaxed the states that are stable or nearly so in a larger supercell, of 252 atoms whose images lie 15.1 Å apart, and corrected them likewise. That changed their energies by −0.02 eV at +1. DD-RSH-CAM wasn't run in that cell, and its energies at those charges are given the same changes. Any other charge takes the change of the nearest one that was repeated.", "As the Fermi level rises through the gap, the defect's charge goes from +1 to 0. (+1/0) is shallow: no deeper state of its electron was found, and a hydrogen-like model with a calculated band mass of 0.54 free-electron masses binds it by under 0.01 eV. No negative state was found to be stable in the gap.", "Counting from the valence-band top, the study from r²SCAN's energies, in HSE06's gap of 3.8 eV, has (+1/0) shallow, under 0.01 eV from the conduction-band bottom by a hydrogen-like model.", "At a charge of +1, it has 9 O at 2.36 to 3.04 Å, where Sr had 12 O at 2.53 to 3.03 Å (of which 3 O are now 3.12 to 3.17 Å away).", "In DD-RSH-CAM some of the charge is in a band at a charge of 0, so that state is left out.", "The defect's own relaxation in DD-RSH-CAM gained 0.04 eV at +1.", "These further numbers aren't settled. A state at a charge of 0 isn't counted, since some of the charge is in a band. If it is counted, then by DD-RSH-CAM's own states, at +1 and 0, (+1/0) lies 0.07 eV below the conduction-band bottom. The energy of so spread an electron depends on the cell. At its one k-point, the perfect crystal's lowest empty level lies 0.37 eV above the conduction-band bottom, and the electron gains up to 0.30 eV by exchange with itself.", "A shallow level's depth isn't the hybrid's own, since the model takes the mass and permittivity that the study in r²SCAN used."]}, "run_times": ["HSE06 single point, with a search for lower states, in our DFT code (112 atoms): 852 s on 8 vCPUs (AMD EPYC).", "HSE06 relaxation, with a search for lower states, in our DFT code, 3 runs (112 atoms): 1,200 to 7,262 s each on 8 vCPUs (AMD EPYC, Intel Xeon).", "HSE06 band edges of the host in our DFT code (28 atoms): 61 s on 16 vCPUs (AMD EPYC).", "HSE06 relaxation of the host's own cell in our DFT code (28 atoms): 318 s on 8 vCPUs (AMD EPYC).", "HSE06 band edges of the host in our DFT code (28 atoms): 111 s on 8 vCPUs (AMD EPYC).", "DD-RSH-CAM single point, with a search for lower states, in our DFT code (112 atoms): 1,713 s on 8 vCPUs (AMD EPYC).", "DD-RSH-CAM relaxation, with a search for lower states, in our DFT code, 3 runs (112 atoms): 2,359 to 25,316 s each on 8 vCPUs (AMD EPYC, Intel Xeon).", "DD-RSH-CAM band edges of the host in our DFT code (28 atoms): 129 s on 16 vCPUs (AMD EPYC).", "DD-RSH-CAM relaxation of the host's own cell in our DFT code (28 atoms): 524 s on 8 vCPUs (AMD EPYC).", "DD-RSH-CAM band edges of the host in our DFT code (28 atoms): 783 s on 8 vCPUs (Intel Xeon).", "HSE06 single point of a reference in our DFT code, 2 runs (1 to 2 atoms): 17 to 30 s each on 8 vCPUs (AMD EPYC).", "r²SCAN single point, with a search for lower states, in our DFT code, 2 runs (112 atoms): 127 to 195 s each on 8 vCPUs (AMD EPYC).", "r²SCAN single point of a reference in our DFT code, 2 runs (1 to 2 atoms): 3 to 5 s each on 8 vCPUs (AMD EPYC)."]}